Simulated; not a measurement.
{"subject": "3C-SiC with Se on 3.12% of the Si sites (1.5×10²¹ cm⁻³)", "series": ["Dopants on 3.12% of the Si sites of 3C-SiC (1.5×10²¹ cm⁻³)", "Se on Si in 3C-SiC"], "host": {"name": "3C-SiC", "space_group": "F-43m", "conventional_vectors_ang": {"a": [4.357, 0.0, 0.0], "b": [0.0, 0.0, 4.357], "c": [0.0, -4.357, 0.0]}, "about": "Its lattice was relaxed beforehand in our DFT code, with r²SCAN.", "conduction_edge_at": "X", "valence_edge_at": "Γ"}, "cell": {"about": "One neutral dopant in a periodic cell with the undoped lattice, so the dopants form an ordered array, all of them substitutional, with no pairs, clusters or compensating defects. It doesn't show whether so much can be dissolved, or how much of it would be active in a real sample. In particular, one neutral dopant can't form a negative DX centre by taking another's electron.", "formula": "Si31C32Se", "nearest_dopants_apart_ang": 8.7, "vectors_ang": [[8.713, 0.0, 0.0], [0.0, 8.713, 0.0], [0.0, 0.0, 8.713]]}, "structure": {"method": "r²SCAN in VASP 6.6.1 (our patched build), on a k-mesh of 3×3×3, through Γ, with our own optimiser. PBEsol first relaxed 6 starts with no symmetry in a cell of 64 atoms: the dopant on its site, with its neighbours moved out or in, with a bond broken in either of two ways, and shaken. r²SCAN then relaxed the lowest few there, each with the symmetry that it nearly had, and the best once more with no symmetry and a bond stretched. A form with less symmetry is taken only if it's lower by about 0.03 eV. In r²SCAN, a dopant whose valence differs from the replaced atom's began with a moment, and unless one is given lost it, or was lower without it. A hybrid's own relaxation, which wasn't run, might trap a carrier that this leaves free. On a k-mesh of 6×6×6, shifted off Γ, the best form's forces were large, so it was relaxed again there. The other forms' energies are from before that, on the first mesh.", "known_error": "The search can miss a lower form for a dopant with two or more spare electrons. ", "site": "Si site, beside 4 C", "point_group": "-43m", "keeps_the_site's_symmetry": true, "dopant's_move_ang": 0.0, "bonds_ang": ["C 1.963", "C 1.963", "C 1.963", "C 1.963"], "the_replaced_atom's_bonds_ang": ["C 1.887", "C 1.887", "C 1.887", "C 1.887"], "atoms_near_the_dopant_ang": ["Se 0.000 0.000 0.000", "C 1.134 -1.134 -1.134", "C 1.134 1.134 1.134", "C -1.134 -1.134 1.134", "C -1.134 1.134 -1.134", "Si -0.024 2.207 2.207", "Si 0.024 2.207 -2.207", "Si 0.024 -2.207 2.207", "Si -0.024 -2.207 -2.207", "Si 2.207 -0.024 2.207", "Si 2.207 0.024 -2.207", "Si 2.207 2.207 -0.024", "Si 2.207 -2.207 0.024", "Si -2.207 0.024 2.207", "Si -2.207 -0.024 -2.207", "Si -2.207 2.207 0.024", "Si -2.207 -2.207 -0.024", "C 1.090 -1.090 3.270", "C 1.090 1.090 -3.270", "C 1.090 3.270 -1.090", "C 1.090 -3.270 1.090", "C 3.270 -1.090 1.090", "C 3.270 1.090 -1.090", "C -3.270 -1.090 -1.090", "C -3.270 1.090 1.090", "C -1.090 -1.090 -3.270", "C -1.090 1.090 3.270", "C -1.090 3.270 1.090", "C -1.090 -3.270 -1.090"], "other_forms": [{"energy_over_it_eV": -0.02, "site": "Si site, beside 4 C", "point_group": "3m", "keeps_the_site's_symmetry": false, "dopant's_move_ang": 0.06, "bonds_ang": ["C 1.985", "C 1.985", "C 1.985", "C 2.259"], "moment_bohr_magnetons": 0.72}, {"energy_over_it_eV": 0.06, "site": "Si site, beside 4 C", "point_group": "3m", "keeps_the_site's_symmetry": false, "dopant's_move_ang": 0.49, "bonds_ang": ["C 1.949", "C 1.949", "C 1.949", "C 2.440"]}], "notes": ["Another site or form lies close, and the other methods might prefer it."]}, "lattice_strain": {"method": "r²SCAN in VASP 6.6.1 (our patched build): the doped cell's stress, less the undoped cell's and corrected for the plane waves' cutoff and the forces left on its atoms, over the host's stiffness. This is the strain that would free the cell, to first order, averaged over the dopant's orientations. It includes the free carriers' own effect. The bands below are at the undoped lattice, and the gap's further change is the undoped host's under this strain, in r²SCAN.", "known_error": "Against measured lattices, for 17 dopants in Si, Ge, diamond, GaAs, GaSb and two oxides, the median error in the strain over the dopants' density was 0.25 Å³, or 9%, with every sign right, which passed our check. In those oxides, Nb's in SrTiO₃ was 1% too large, and Sn's in In₂O₃ 37% too small. It has no layered host.", "mean_linear_strain_percent": 0.156, "linear_strain_over_the_dopants'_density_ang3": 1.03, "gap's_further_change_eV": 0.003}, "bands": {"method": "Each method is a self-consistent run in VASP 6.6.1 (our patched build) on the structure above, with a Gaussian smearing of 0.08 eV and no spin–orbit coupling. Our own script unfolds its orbitals by projecting them on the host's Bloch states. A doped cell's band edge is where most of the weight of the host's edge state has gone, so the dopant's own states may lie in the gap beyond it. Where the dopant splits degenerate states, an edge or valley is the mean of those that fold onto one k-point of the cell. Changes are from the same cell with no dopant, and an edge's own shift is against the mean potential at the cores of the host's atoms beyond the dopant's neighbours. A share on an atom is that of the weight within all the atoms' spheres. Carriers count as free where over half of their orbital (or 35%, if that gives a whole number of them) lies on the host's few states nearest the edge, or nearly all on its nearest dozen, and the edge itself holds some. Two filled orbitals that share one such state evenly count as one. The plane waves reach 430 eV, with the PAW files C_GW, Se_GW and Si_GW. The undoped host's Fermi surface for that many carriers comes from fine k-meshes of its primitive cell, in the same method, at 0 K, and gives the rigid bands' values. The unfolded band's shift and slope at 2 pairs of k-points then give the values with the dopant, and those with the same carriers in a uniform background in its place. Those points lie away from the array's Bragg planes, on HSE06's surface for the nearest of 0.5, 1, 2 or 3 carriers in the cell. An ordered array also slows an orbital just by mixing in the host's states that it folds nearby, as a random alloy wouldn't. So the slope is divided by that which the same mixture of up to 14 of the nearest would have in the rigid bands. The Fermi level and the edges keep the array's repulsion between those states, except among nearly level ones, whose mean is taken. The optical mass is ne²/ε₀ωp², with ωp unscreened, so a measured plasma edge lies lower by about √ε∞. It has no enhancement by phonons. None of these functionals has the carriers' dynamical screening, which narrows a real doped crystal's gap, and only the hybrid has part of their exchange.", "known_error": "The masses missed our check against measured plasma energies: for 10 pairs of host and dopant, HSE06's median error was 32%, and the meta-GGAs' 19 to 34%. In HSE06, Mo in In₂O₃ got no mass, and counts as a miss. P in Ge was within 1%, Sn in In₂O₃ about 10% too light, C in GaAs 45% too heavy, and Nb in SrTiO₃ 65% too light. Two labs' masses for Al in ZnO themselves differ by a factor of 1.8. The rise of the absorption edge, or of the Fermi level over the valence edge, missed our check: for 10 donors in oxides and GaN, HSE06's was always above the measured one, by a median of 0.24 eV, or 82%, and the meta-GGAs' by 0.23 to 0.29 eV. It had the right order in 39 of the 41 pairs of one lab's samples that differ by over 0.05 eV. The gap's narrowing by carriers missed our check: for Si in β-Ga₂O₃ and Zn in GaAs, HSE06 gave only about 12% of that inferred from measurements, and the meta-GGAs about 5%. In our tests on F in ZnO and Al in Si, a cutoff of 620 eV with finer grids moved the meta-GGAs' change of gap, Fermi level and mass by at most 1%. For Al in 54 atoms of Si, a finer k-mesh moved HSE06's by 3%, 1% and under 1%. The array's shape matters. For 147 dopants in two shapes of cell, scaled to one concentration, r²SCAN's change of gap differed by a median of 0.012 eV (28% of it), and for one in ten by over 0.04 eV, or more than its own size. Between two shapes of cell, for 120 donors and acceptors in r²SCAN, the dopant's effect on the Fermi level differed by a median of 0.006 eV (2% of its depth), and for one in ten by over 0.04 eV (9%). Its effect on the mass differed by under 4% of the mass for nine in ten.", "HSE06, a screened hybrid": {"k_mesh": "2×2×2, shifted off Γ", "spin": "It was run without spin.", "outcome": "Each dopant gives 2 free electrons to the host's conduction band, or 3.0×10²¹ cm⁻³.", "undoped_gap_eV": 2.223, "gap_change_eV": -0.113, "conduction_edge": {"shift_eV": -0.205, "weight_kept_percent": 98, "on_the_dopant_percent": 7.2}, "valence_edge": {"shift_eV": -0.092, "weight_kept_percent": 99, "on_the_dopant_percent": 0.5}, "free_electrons": {"with_the_dopant": {"fermi_level_above_the_conduction_edge_eV": 0.898, "fermi_level_above_the_valence_edge_eV": 3.008, "optical_mass_in_electron_masses": 0.476, "unscreened_plasma_energy_eV": 2.96}, "undoped_in_a_uniform_background": {"gap_change_eV": -0.103, "fermi_level_above_the_conduction_edge_eV": 1.01, "optical_mass_in_electron_masses": 0.393, "unscreened_plasma_energy_eV": 3.26}, "undoped_with_rigid_bands": {"fermi_level_above_the_conduction_edge_eV": 0.983, "optical_mass_in_electron_masses": 0.402, "unscreened_plasma_energy_eV": 3.22, "states_at_the_fermi_level_per_eV_cm3": 5.4e+21}}, "band_at_the_fermi_surface": {"slope_over_the_undoped_band's": 0.84, "at_each_pair_of_k_points": [0.79, 0.89], "with_only_the_seven_nearest_put_down_to_the_array": 0.83, "with_the_array's_own_slowing": 0.76, "weight_kept_percent": 69, "on_the_dopant_percent": 15.0, "mostly_in_its_shell": "p", "on_the_replaced_atom_when_undoped_percent": 2.2}, "notes": ["The dopant's effect on the Fermi level's depth is uncertain, as another method's note shows.", "The mass with the dopant is rough, and may change much with the cell, since the band keeps only 69% of its weight at the sampled k-points."]}, "r²SCAN, a meta-GGA": {"k_mesh": "6×6×6, shifted off Γ", "spin": "It was started with a moment, and lost it.", "outcome": "Each dopant gives 2 free electrons to the host's conduction band, or 3.0×10²¹ cm⁻³.", "undoped_gap_eV": 1.72, "gap_change_eV": -0.07, "conduction_edge": {"shift_eV": -0.168, "weight_kept_percent": 97, "on_the_dopant_percent": 8.3}, "valence_edge": {"shift_eV": -0.097, "weight_kept_percent": 99, "on_the_dopant_percent": 0.5}, "free_electrons": {"with_the_dopant": {"fermi_level_above_the_conduction_edge_eV": 0.827, "fermi_level_above_the_valence_edge_eV": 2.477, "optical_mass_in_electron_masses": 0.554, "unscreened_plasma_energy_eV": 2.74}, "undoped_in_a_uniform_background": {"gap_change_eV": -0.027, "fermi_level_above_the_conduction_edge_eV": 0.963, "optical_mass_in_electron_masses": 0.411, "unscreened_plasma_energy_eV": 3.18}, "undoped_with_rigid_bands": {"fermi_level_above_the_conduction_edge_eV": 0.96, "optical_mass_in_electron_masses": 0.412, "unscreened_plasma_energy_eV": 3.18, "states_at_the_fermi_level_per_eV_cm3": 5.6e+21}, "rigid_bands'_change_with_spin_orbit_coupling": {"fermi_level's_depth_eV": 0.0, "optical_mass_percent": 0}}, "band_at_the_fermi_surface": {"slope_over_the_undoped_band's": 0.75, "at_each_pair_of_k_points": [0.67, 0.81], "with_only_the_seven_nearest_put_down_to_the_array": 0.72, "with_the_array's_own_slowing": 0.65, "weight_kept_percent": 56, "on_the_dopant_percent": 18.0, "mostly_in_its_shell": "s", "on_the_replaced_atom_when_undoped_percent": 2.2}, "notes": ["The dopant's effect on the Fermi level's depth is uncertain. Against the uniform background it's -0.14 eV by the sampled k-points, but -0.17 eV by the two cells' own k-meshes, of a depth of 0.83 eV.", "The mass with the dopant is rough, and may change much with the cell, since the band keeps only 56% of its weight at the sampled k-points."]}, "TASK, a meta-GGA made for band gaps": {"k_mesh": "6×6×6, shifted off Γ", "spin": "It was started with a moment, and lost it.", "outcome": "Each dopant gives 2 free electrons to the host's conduction band, or 3.0×10²¹ cm⁻³.", "undoped_gap_eV": 1.99, "gap_change_eV": -0.123, "conduction_edge": {"shift_eV": -0.223, "weight_kept_percent": 97, "on_the_dopant_percent": 8.7}, "valence_edge": {"shift_eV": -0.1, "weight_kept_percent": 99, "on_the_dopant_percent": 0.5}, "free_electrons": {"with_the_dopant": {"fermi_level_above_the_conduction_edge_eV": 0.892, "fermi_level_above_the_valence_edge_eV": 2.758, "optical_mass_in_electron_masses": 0.519, "unscreened_plasma_energy_eV": 2.83}, "undoped_in_a_uniform_background": {"gap_change_eV": -0.087, "fermi_level_above_the_conduction_edge_eV": 1.041, "optical_mass_in_electron_masses": 0.381, "unscreened_plasma_energy_eV": 3.31}, "undoped_with_rigid_bands": {"fermi_level_above_the_conduction_edge_eV": 1.031, "optical_mass_in_electron_masses": 0.385, "unscreened_plasma_energy_eV": 3.29, "states_at_the_fermi_level_per_eV_cm3": 5.2e+21}}, "band_at_the_fermi_surface": {"slope_over_the_undoped_band's": 0.74, "at_each_pair_of_k_points": [0.66, 0.81], "with_only_the_seven_nearest_put_down_to_the_array": 0.72, "with_the_array's_own_slowing": 0.64, "weight_kept_percent": 55, "on_the_dopant_percent": 18.0, "mostly_in_its_shell": "s", "on_the_replaced_atom_when_undoped_percent": 2.2}, "notes": ["The dopant's effect on the Fermi level's depth is uncertain. Against the uniform background it's -0.15 eV by the sampled k-points, but -0.19 eV by the two cells' own k-meshes, of a depth of 0.89 eV.", "The mass with the dopant is rough, and may change much with the cell, since the band keeps only 55% of its weight at the sampled k-points."]}, "LAK, a meta-GGA made for gaps and bonding": {"k_mesh": "6×6×6, shifted off Γ", "spin": "It was started with a moment, and lost it.", "outcome": "Each dopant gives 2 free electrons to the host's conduction band, or 3.0×10²¹ cm⁻³.", "undoped_gap_eV": 2.134, "gap_change_eV": -0.135, "conduction_edge": {"shift_eV": -0.232, "weight_kept_percent": 97, "on_the_dopant_percent": 9.0}, "valence_edge": {"shift_eV": -0.097, "weight_kept_percent": 99, "on_the_dopant_percent": 0.5}, "free_electrons": {"with_the_dopant": {"fermi_level_above_the_conduction_edge_eV": 0.811, "fermi_level_above_the_valence_edge_eV": 2.81, "optical_mass_in_electron_masses": 0.551, "unscreened_plasma_energy_eV": 2.75}, "undoped_in_a_uniform_background": {"gap_change_eV": -0.103, "fermi_level_above_the_conduction_edge_eV": 0.952, "optical_mass_in_electron_masses": 0.413, "unscreened_plasma_energy_eV": 3.18}, "undoped_with_rigid_bands": {"fermi_level_above_the_conduction_edge_eV": 0.94, "optical_mass_in_electron_masses": 0.418, "unscreened_plasma_energy_eV": 3.16, "states_at_the_fermi_level_per_eV_cm3": 5.6e+21}}, "band_at_the_fermi_surface": {"slope_over_the_undoped_band's": 0.76, "at_each_pair_of_k_points": [0.68, 0.82], "with_only_the_seven_nearest_put_down_to_the_array": 0.74, "with_the_array's_own_slowing": 0.65, "weight_kept_percent": 57, "on_the_dopant_percent": 18.0, "mostly_in_its_shell": "p", "on_the_replaced_atom_when_undoped_percent": 2.3}, "notes": ["The dopant's effect on the Fermi level's depth is uncertain, as another method's note shows.", "The mass with the dopant is rough, and may change much with the cell, since the band keeps only 57% of its weight at the sampled k-points."]}, "agreement": "The methods agree on the number of free carriers. At the undoped lattice the gap narrows in HSE06, r²SCAN, TASK and LAK. Against the rigid bands', the optical mass rises in HSE06, r²SCAN, TASK and LAK."}, "run_times": ["PBEsol relaxation of a doped cell in VASP, 6 runs (64 atoms): 151 to 316 s each on 8 vCPUs (AMD EPYC).", "r²SCAN relaxation of a doped cell in VASP, 4 runs (64 atoms): 224 to 1,486 s each on 16 vCPUs (AMD EPYC, Intel Xeon).", "r²SCAN relaxation of a doped cell in VASP, 2 runs (64 atoms): 1,535 to 1,586 s each on 32 vCPUs (AMD EPYC, Intel Xeon).", "r²SCAN stress of the doped cell in VASP, 2 runs (64 atoms): 647 to 702 s each on 16 vCPUs (Intel Xeon).", "r²SCAN stress of the undoped cell in VASP (64 atoms): 583 s on 8 vCPUs (AMD EPYC).", "r²SCAN bands of the doped cell in VASP (64 atoms): 449 s on 32 vCPUs (AMD EPYC).", "r²SCAN bands of the undoped cell in VASP (64 atoms): 491 s on 16 vCPUs (AMD EPYC).", "r²SCAN bands of the undoped cell with carriers in a uniform background in VASP (64 atoms): 293 s on 16 vCPUs (AMD EPYC).", "TASK bands of the doped cell in VASP (64 atoms): 369 s on 32 vCPUs (AMD EPYC).", "TASK bands of the undoped cell in VASP (64 atoms): 379 s on 16 vCPUs (AMD EPYC).", "TASK bands of the undoped cell with carriers in a uniform background in VASP (64 atoms): 262 s on 16 vCPUs (AMD EPYC).", "LAK bands of the doped cell in VASP (64 atoms): 377 s on 32 vCPUs (Intel Xeon).", "LAK bands of the undoped cell in VASP (64 atoms): 251 s on 16 vCPUs (AMD EPYC).", "LAK bands of the undoped cell with carriers in a uniform background in VASP (64 atoms): 448 s on 16 vCPUs (AMD EPYC).", "HSE06 bands of the doped cell in VASP (64 atoms): 427 s on 32 vCPUs (Intel Xeon).", "HSE06 bands of the undoped cell in VASP (64 atoms): 519 s on 32 vCPUs (Intel Xeon).", "HSE06 bands of the undoped cell with carriers in a uniform background in VASP (64 atoms): 746 s on 32 vCPUs (AMD EPYC)."]}